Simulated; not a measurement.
{"formula": "Rb2AuH", "space_group": "Cmcm", "property": "Mössbauer parameters", "of": {"nucleus": "197Au"}, "method": {"name": "r²SCAN+rVV10", "program": "dft", "known_error": "Those of linear gold(I) were 11 to 38% too small, and those of square-planar gold(III) up to 1.9 mm/s off, most of all where the measured one is near zero."}, "notes": ["Spin–orbit coupling is left out, which can move the gradients at and beside Au. In our tests it moved some heavy elements' by next to nothing, and Bi's in Bi₂Se₃ by over half.", "The line was fitted to shifts from −1.47 to +2.45 mm/s, so one outside that range may be further off."], "caution": "The crystal's structure or ground state is in some doubt; see the notes after the results.", "structure": {"cell": {"a": 4.561, "b": 24.246, "c": 4.61}, "sites": [["Rb", "4c", 0, 0.074, 0.25], ["Rb", "4c", 0, 0.3108, 0.25], ["Au", "4c", 0, 0.4643, 0.25], ["H", "4c", 0, 0.1926, 0.25]], "relaxed_in": "r²SCAN+rVV10", "starting_structure": "a calculated one from the Alexandria database"}, "values": {"sites": {"Au": {"isomer_shift_mm_per_s": null, "quadrupole_splitting_mm_per_s": 2.09, "Vzz_1e21_V_per_m2": 19.6, "asymmetry": 0.23, "Vzz_axis": "along a"}}}, "ground_state": {"method": "r²SCAN+rVV10", "program": "dft", "energy_above_hull_meV_per_atom": 30, "magnetic_order": "none"}, "notes_on_the_results": {"notes": ["The parameters are for atoms at rest. Velocities are for the γ ray of 77.3 keV. The splitting has the sign of eQVzz, for the ground level's tabulated quadrupole moment Q of +547 mb (Stone, IAEA, INDC(NDS)-0833, 2021).", "At Au the isomer shift comes out as +7.32 mm/s.", "By Löwdin's projections in the DFT code, Au's d orbitals hold 9.92 electrons, and dxy + dx²−y² − (dxz + dyz)/2 − dz² is −0.01, with z along the axis of Vzz. These counts move charge from anions to cations, so they compare only between sites with like neighbours, and to about 0.03 electron. A positive imbalance makes Vzz more positive, but uneven p orbitals, which aren't counted, often outweigh it.", "The isomer shift is against a source in Pt, from the density at the nucleus by a straight line that is fitted to the measured shifts of 12 sites. It misses those by nearly a fifth of their range, so the shift isn't given as a value.", "The remaining notes are on the crystal's structure and ground state.", "At its size, the gap in r²SCAN+rVV10 is typically 20 to 40% too narrow, by our tests, and can be under half the real one."]}, "run_times": {"this_property": ["r²SCAN+rVV10 single point with electric field gradients (8 atoms, 160 k-points): 25 s on 4 vCPUs (Intel Xeon).", "r²SCAN+rVV10 single point (8 atoms, 160 k-points): 32 s on 4 vCPUs (Intel Xeon).", "Together these used 3.8 vCPU-minutes."]}}